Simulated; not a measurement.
{"formula": "K2Li2SrF7", "space_group": "C2/m", "property": "Bader charges", "method": {"name": "r²SCAN, with Bader's analysis of the density", "program": "our DFT code", "known_error": "In our tests on over 100 crystals, our DFT code's and VASP's mean charges of an element differed by 0.01 e in the median, and by about 0.3 e at most, in perchlorates, where our DFT code's match a calculation with all the electrons."}, "notes": ["Sites are numbered by element in the order of the structure's list, and are given only where an element's atoms differ by 0.05 e or more.", "A Bader charge is not an oxidation state: in a salt it's usually smaller, and in an alloy it also counts how the atoms share the space.", "Our own script averages the atoms' charges, and gives any maximum of the density on a bond between two like atoms of a non-metal or metalloid to those atoms.", "The remaining notes are on the crystal's structure and ground state.", "Where the moments lie on non-metals, the gap in r²SCAN can be far narrower than a hybrid functional's.", "r²SCAN can choose the wrong magnetic order, or give one to a crystal that really has none."], "caution": "The crystal's structure or ground state is in some doubt; see the notes after the results.", "structure": {"cell": {"a": 20.834, "b": 3.985, "c": 3.818, "beta": 97.49}, "sites": [["K", "4i", 0.1822, 0, 0.1928], ["Li", "4i", 0.3998, 0, 0.3833], ["Sr", "2a", 0, 0, 0], ["F", "2d", 0, 0.5, 0.5], ["F", "4i", 0.0851, 0, 0.6039], ["F", "4i", 0.3095, 0, 0.2893], ["F", "4i", 0.4209, 0, 0.8885]], "relaxed_in": "r²SCAN", "starting_structure": "a calculated one from the Alexandria database"}, "values": {"mean_charges_e": {"K": 0.89, "Li": 0.91, "Sr": 1.73, "F": -0.76}, "charges_of_unlike_sites_e": {"F1": -0.57, "F2": -0.84, "F3": -0.82, "F4": -0.71}, "mean_basin_volumes_Å3": {"K": 18.7, "Li": 2.7, "Sr": 15.2, "F": 14.1}}, "ground_state": {"method": "r²SCAN", "program": "our DFT code", "energy_above_hull_meV_per_atom": 39, "magnetic_order": "ferromagnetic", "kind_of_order_is_decided_in_this_method": false}, "notes_on_the_results": {"notes": ["The remaining notes are on the crystal's structure and ground state.", "The crystal's relaxation began in space group I4/mmm with 12 atoms in the primitive cell, and didn't keep that symmetry.", "The magnetic order is undecided, since the lowest states are too close to rank with confidence.", "The gap depends on the order: in r²SCAN and on the same k-points, another state, with opposed spins and no net moment, has a gap that is 0.07 eV wider."]}, "run_times": {"this_property": ["Our DFT code, r²SCAN single point with Bader charges (48 atoms, 400 k-points, spin-polarised): 13 min on 16 vCPUs (Intel Xeon)."]}}